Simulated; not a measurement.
{"material": "amorphous Hf₀.₉Si₀.₁O₂ on Ge₇Sn", "family": "amorphous insulators on silicon, germanium and other cubic channels", "design": {"channel": "Ge7Sn", "host": "Hf", "guest": "Si", "share": 0.1, "nitrogen": 0}, "what": "one periodic stack of amorphous Hf₀.₉Si₀.₁O₂ and Ge₇Sn(001), with two interfaces", "formula": "Hf39Sn12Ge76O102Si4", "method": "A stack is periodic, with two abrupt interfaces on Ge₇Sn(001), and has no native oxide, interlayer, hydrogen or fixed charge. The insulator has just enough extra anions to take the electrons of the faces' cut bonds. The channel is an unstrained, ordered cell of eight atoms, and not a random alloy. The insulator was melted and quenched between the faces by the learned potential PET-MAD, with every mass set to 25 u, under restraints that keep the channel whole, its back bonds free of anions, the anions apart and the film unpolarised. Then r²SCAN relaxed it for up to about eight steps at one k-point, with the channel's inner planes held, and lined up the two sides by the potentials at their atoms. The insulator's edges are medians over 6 cells of the glass alone, which PET-MAD quenched and r²SCAN relaxed. They are from PBE0 with 1/ε∞ of exact exchange, in one snapshot of PET-MAD's zero-point and 300 K vibrations. The channel's edges are HSE06's at r²SCAN's lattice, with the valence edge raised as spin–orbit coupling raises r²SCAN's. The code is our DFT code, but for the channel's lattice and spin–orbit shift and the glass's ε∞, which are VASP's.", "check_against_measurements": {"summary": "This method failed its check, against internal photoemission from one group on 12 channels and photoemission from seven groups on silicon. Between channels, a change in the insulator's conduction edge over the channel's valence edge was 0.68 eV off (root mean square), where 0.5 was allowed and predicting no change gives 0.70. A change of insulator was 0.69 eV off for electrons, against 0.64, and 0.87 for holes, against 0.92. Without silica, both were about twice as far off as predicting no change. Against internal photoemission, the conduction edges of insulators other than silica lay 0.5 eV too low on silicon, on average, and 0.5 eV too high on germanium. Barriers for holes were 0.7 eV too high on average, and Al₂O₃'s and HfO₂'s on silicon 0.9 to 2.3 eV too high. Nine of the alloy channels weren't compared, SiGe among them. The channel's gap, which the barrier for electrons subtracts, is unchecked, as are the density, the permittivity and the bonds.", "properties": {}}, "caveats": ["The potential feels no long-range field, and it sets where the ions near the interface end up, and so the interface's dipole. Melting eight pairs again in r²SCAN moved their mean barriers by up to 0.7 eV, and the standard errors leave that out.", "A stack has a gap if r²SCAN gives it over 0.3 eV at its one k-point. The others are averaged in, and the mean is unsound if they are the majority.", "By our own rule, a cell is partly crystallised if its cations' strongest Bragg peak is over half a perfect crystal's. Glassy ones have 0.15 to 0.4 of it, and some lie between.", "The hybrid's gaps of these glasses can miss those of real films by about 2 eV either way. Silica's is 9.9 eV against a measured 8.9 (Afanas'ev and Stesmans, 2000)."], "caution": "Some of these results are doubtful; see the notes after them.", "this_stack": {"electron_barrier_ev": 3.625, "hole_barrier_ev": 2.834, "r2scan_gap_at_one_k_point_ev": 0.489}, "mean_of_all_stacks": {"electron_barrier_ev": 3.35, "hole_barrier_ev": 3.111, "percent_with_a_gap": 70.0}, "partly_crystallised": false, "strongest_bragg_peak_of_the_cations": 0.32, "mean_atom_of_the_channel_faces": {"bonds_to_insulator_anions": 1.938, "bonds_to_insulator_cations": 0.0, "bonds_along_the_face": 0.125, "share_with_under_four_bonds": 0.0}, "largest_force_left_ev_angstrom": 0.056, "quench_ps": 13.8, "structure_from_learned_potential": {"lattice_angstrom": [[11.592, 0.0, 0.0], [0.0, 11.592, 0.0], [0.0, 0.0, 31.981]], "sites_fractional": [["Ge", 0.9982, 0.9832, 0.4555], ["Ge", 0.3115, 0.2648, 0.4637], ["Ge", 0.0117, 0.4947, 0.4546], ["Ge", 0.1988, 0.7214, 0.4553], ["Ge", 0.5296, 0.0143, 0.4429], ["Ge", 0.6705, 0.1739, 0.4569], ["Ge", 0.4858, 0.4697, 0.4629], ["Ge", 0.7886, 0.7739, 0.4509], ["Ge", 0.1386, 0.3612, 0.4132], ["Sn", 0.3642, 0.1188, 0.4032], ["Ge", 0.1147, 0.8657, 0.4059], ["Sn", 0.3794, 0.6278, 0.4163], ["Ge", 0.6159, 0.3555, 0.4142], ["Sn", 0.8699, 0.1366, 0.4156], ["Ge", 0.6383, 0.8697, 0.4061], ["Sn", 0.8758, 0.6097, 0.4047], ["Ge", 0.0047, 0.2567, 0.3652], ["Ge", 0.2356, 0.9855, 0.3607], ["Ge", 0.9976, 0.7481, 0.3596], ["Ge", 0.2487, 0.4971, 0.3659], ["Ge", 0.4992, 0.2525, 0.3612], ["Ge", 0.755, 0.0013, 0.3628], ["Ge", 0.5036, 0.7521, 0.3642], ["Ge", 0.7339, 0.4828, 0.3642], ["Ge", 0.125, 0.125, 0.3187], ["Ge", 0.375, 0.375, 0.3187], ["Ge", 0.125, 0.625, 0.3187], ["Ge", 0.375, 0.875, 0.3187], ["Ge", 0.625, 0.125, 0.3187], ["Ge", 0.875, 0.375, 0.3187], ["Ge", 0.625, 0.625, 0.3187], ["Ge", 0.875, 0.875, 0.3187], ["Ge", 0.0041, 0.9959, 0.2749], ["Ge", 0.2459, 0.2541, 0.2749], ["Ge", 0.0041, 0.4959, 0.2749], ["Ge", 0.2459, 0.7541, 0.2749], ["Ge", 0.5041, 0.9959, 0.2749], ["Ge", 0.7459, 0.2541, 0.2749], ["Ge", 0.5041, 0.4959, 0.2749], ["Ge", 0.7459, 0.7541, 0.2749], ["Ge", 0.125, 0.375, 0.228], ["Sn", 0.375, 0.125, 0.228], ["Ge", 0.125, 0.875, 0.228], ["Sn", 0.375, 0.625, 0.228], ["Ge", 0.625, 0.375, 0.228], ["Sn", 0.875, 0.125, 0.228], ["Ge", 0.625, 0.875, 0.228], ["Sn", 0.875, 0.625, 0.228], ["Ge", 0.0041, 0.2541, 0.1812], ["Ge", 0.2459, 0.9959, 0.1812], ["Ge", 0.0041, 0.7541, 0.1812], ["Ge", 0.2459, 0.4959, 0.1812], ["Ge", 0.5041, 0.2541, 0.1812], ["Ge", 0.7459, 0.9959, 0.1812], ["Ge", 0.5041, 0.7541, 0.1812], ["Ge", 0.7459, 0.4959, 0.1812], ["Ge", 0.125, 0.125, 0.1374], ["Ge", 0.375, 0.375, 0.1374], ["Ge", 0.125, 0.625, 0.1374], ["Ge", 0.375, 0.875, 0.1374], ["Ge", 0.625, 0.125, 0.1374], ["Ge", 0.875, 0.375, 0.1374], ["Ge", 0.625, 0.625, 0.1374], ["Ge", 0.875, 0.875, 0.1374], ["Ge", 0.0079, 0.9913, 0.0885], ["Ge", 0.2449, 0.2561, 0.09], ["Ge", 0.0072, 0.4995, 0.091], ["Ge", 0.2476, 0.7531, 0.0909], ["Ge", 0.5031, 0.9961, 0.0917], ["Ge", 0.7526, 0.2449, 0.0974], ["Ge", 0.5078, 0.4916, 0.093], ["Ge", 0.7515, 0.7465, 0.0926], ["Ge", 0.1327, 0.3879, 0.0411], ["Sn", 0.376, 0.1256, 0.0424], ["Ge", 0.1345, 0.8666, 0.0376], ["Sn", 0.3805, 0.6211, 0.0448], ["Ge", 0.6357, 0.3625, 0.0527], ["Sn", 0.8596, 0.1144, 0.0449], ["Ge", 0.6158, 0.8546, 0.0486], ["Sn", 0.8894, 0.6342, 0.0408], ["Ge", 0.9781, 0.2738, 0.0065], ["Ge", 0.2927, 0.9634, 0.9927], ["Ge", 0.0351, 0.7279, 0.9841], ["Ge", 0.2468, 0.5282, 0.9875], ["Ge", 0.5263, 0.2509, 0.9999], ["Ge", 0.7481, 0.9492, 0.001], ["Ge", 0.4957, 0.7528, 0.991], ["Ge", 0.767, 0.47, 0.0068], ["O", 0.6658, 0.485, 0.743], ["Hf", 0.1549, 0.8849, 0.5495], ["Hf", 0.0516, 0.638, 0.8837], ["Hf", 0.3701, 0.7168, 0.6136], ["O", 0.8729, 0.178, 0.6515], ["O", 0.7682, 0.7454, 0.5939], ["O", 0.2695, 0.7095, 0.7782], ["Hf", 0.9221, 0.3358, 0.6681], ["Hf", 0.0719, 0.5477, 0.6232], ["O", 0.7152, 0.798, 0.7808], ["O", 0.9845, 0.6738, 0.8297], ["O", 0.9328, 0.0263, 0.7202], ["O", 0.2446, 0.2048, 0.5087], ["O", 0.4168, 0.6872, 0.6759], ["Hf", 0.5353, 0.4959, 0.9308], ["Hf", 0.2821, 0.2014, 0.7949], ["Hf", 0.705, 0.1434, 0.5718], ["O", 0.1343, 0.6144, 0.9651], ["O", 0.8663, 0.3688, 0.9802], ["Hf", 0.1132, 0.1538, 0.5476], ["O", 0.2646, 0.3024, 0.9287], ["O", 0.0941, 0.6182, 0.4715], ["Hf", 0.0705, 0.013, 0.8372], ["O", 0.5307, 0.7249, 0.7425], ["O", 0.3741, 0.8407, 0.8307], ["O", 0.2508, 0.3247, 0.669], ["O", 0.9885, 0.3931, 0.6094], ["O", 0.2166, 0.6808, 0.861], ["Hf", 0.9682, 0.1799, 0.7529], ["Hf", 0.8385, 0.8879, 0.7547], ["O", 0.9927, 0.9649, 0.893], ["Si", 0.9504, 0.6364, 0.7821], ["O", 0.8936, 0.8753, 0.4684], ["Hf", 0.5187, 0.3796, 0.7616], ["O", 0.9542, 0.3035, 0.911], ["Si", 0.9274, 0.9485, 0.5848], ["Hf", 0.8593, 0.8804, 0.921], ["O", 0.9357, 0.7482, 0.751], ["O", 0.4782, 0.4527, 0.7028], ["O", 0.593, 0.1533, 0.9656], ["O", 0.663, 0.0746, 0.6354], ["O", 0.72, 0.0344, 0.7333], ["O", 0.054, 0.2617, 0.7086], ["O", 0.2782, 0.0626, 0.8456], ["Hf", 0.3604, 0.4532, 0.6556], ["O", 0.8881, 0.9194, 0.6335], ["O", 0.5329, 0.468, 0.5149], ["Hf", 0.0323, 0.3122, 0.8514], ["O", 0.4686, 0.9773, 0.4923], ["O", 0.9797, 0.6766, 0.645], ["O", 0.749, 0.8571, 0.6916], ["O", 0.148, 0.8692, 0.8221], ["O", 0.009, 0.3311, 0.7889], ["Hf", 0.4384, 0.9957, 0.836], ["O", 0.1084, 0.4698, 0.8748], ["Hf", 0.633, 0.0595, 0.9153], ["O", 0.4945, 0.3734, 0.9689], ["O", 0.5532, 0.2359, 0.7281], ["Si", 0.251, 0.7723, 0.824], ["O", 0.4615, 0.1528, 0.8833], ["O", 0.9081, 0.9752, 0.8038], ["Hf", 0.1274, 0.4182, 0.7318], ["O", 0.9685, 0.8299, 0.5595], ["O", 0.485, 0.8562, 0.6289], ["O", 0.8189, 0.5756, 0.787], ["Hf", 0.5562, 0.0788, 0.7472], ["O", 0.3954, 0.8587, 0.9742], ["O", 0.5372, 0.4907, 0.6259], ["O", 0.2125, 0.7976, 0.5017], ["O", 0.5178, 0.9679, 0.6976], ["O", 0.4683, 0.542, 0.7824], ["O", 0.042, 0.1686, 0.9739], ["Hf", 0.643, 0.645, 0.7868], ["O", 0.2567, 0.569, 0.6216], ["O", 0.1107, 0.126, 0.7886], ["O", 0.6762, 0.6643, 0.6691], ["O", 0.6528, 0.4122, 0.8931], ["O", 0.3545, 0.1199, 0.644], ["O", 0.4463, 0.4285, 0.8786], ["Hf", 0.4944, 0.0287, 0.6355], ["O", 0.2647, 0.0298, 0.9443], ["O", 0.4503, 0.2216, 0.4865], ["O", 0.2363, 0.8005, 0.594], ["O", 0.7401, 0.9458, 0.8734], ["Hf", 0.8054, 0.0401, 0.6755], ["O", 0.1146, 0.1507, 0.8825], ["O", 0.5208, 0.097, 0.575], ["O", 0.3337, 0.5253, 0.9406], ["Si", 0.2899, 0.2398, 0.6303], ["O", 0.9192, 0.5569, 0.9116], ["O", 0.9176, 0.4615, 0.4953], ["O", 0.5247, 0.9353, 0.8883], ["Hf", 0.8586, 0.6786, 0.5484], ["O", 0.9283, 0.1526, 0.8522], ["Hf", 0.7764, 0.0813, 0.8297], ["Hf", 0.8305, 0.7508, 0.6495], ["Hf", 0.8987, 0.3969, 0.5553], ["Hf", 0.8123, 0.3881, 0.785], ["O", 0.2669, 0.0161, 0.5507], ["Hf", 0.2826, 0.1497, 0.9024], ["Hf", 0.3727, 0.6272, 0.741], ["O", 0.1873, 0.2159, 0.5978], ["O", 0.2603, 0.3261, 0.7561], ["Hf", 0.9672, 0.1315, 0.9195], ["O", 0.0087, 0.7656, 0.9306], ["O", 0.0512, 0.0147, 0.5837], ["O", 0.8111, 0.2017, 0.7861], ["O", 0.8253, 0.0239, 0.5648], ["O", 0.0394, 0.5437, 0.7627], ["O", 0.6004, 0.0455, 0.8084], ["O", 0.7791, 0.4298, 0.6558], ["Hf", 0.5561, 0.2972, 0.8574], ["O", 0.6783, 0.1598, 0.511], ["O", 0.9887, 0.5723, 0.566], ["Hf", 0.5857, 0.5338, 0.5677], ["O", 0.8143, 0.068, 0.935], ["O", 0.5988, 0.6763, 0.8453], ["O", 0.5384, 0.6861, 0.9402], ["O", 0.2305, 0.302, 0.8451], ["O", 0.6709, 0.9129, 0.9524], ["O", 0.3946, 0.0675, 0.776], ["O", 0.3858, 0.3287, 0.6111], ["O", 0.4804, 0.6657, 0.571], ["Hf", 0.2739, 0.4278, 0.8895], ["Hf", 0.5624, 0.7971, 0.6878], ["O", 0.3389, 0.4156, 0.4633], ["O", 0.0724, 0.0125, 0.5023], ["O", 0.8695, 0.3971, 0.8471], ["O", 0.6873, 0.1814, 0.8726], ["O", 0.7645, 0.2982, 0.5737], ["O", 0.2618, 0.5249, 0.7105], ["O", 0.0457, 0.4699, 0.6783], ["O", 0.4437, 0.2806, 0.808], ["O", 0.7007, 0.5065, 0.9587], ["Hf", 0.8278, 0.4236, 0.9107], ["Hf", 0.6211, 0.784, 0.8918], ["O", 0.7767, 0.7406, 0.9044], ["Hf", 0.4056, 0.0985, 0.5281], ["O", 0.7584, 0.7114, 0.4992], ["O", 0.9909, 0.2608, 0.5355], ["O", 0.8579, 0.3335, 0.7277], ["Hf", 0.6439, 0.4971, 0.6786], ["O", 0.8748, 0.8733, 0.9851], ["O", 0.6465, 0.3627, 0.8073], ["O", 0.7571, 0.5345, 0.5598]]}, "structure_after_r2scan": {"lattice_angstrom": [[11.592, 0.0, 0.0], [0.0, 11.592, 0.0], [0.0, 0.0, 31.981]], "sites_fractional": [["Ge", 0.9996, 0.9851, 0.4571], ["Ge", 0.3209, 0.2678, 0.4668], ["Ge", 0.012, 0.5039, 0.4572], ["Ge", 0.2019, 0.7271, 0.4569], ["Ge", 0.5328, 0.0233, 0.4459], ["Ge", 0.675, 0.1818, 0.4578], ["Ge", 0.4844, 0.4749, 0.464], ["Ge", 0.7881, 0.7802, 0.4541], ["Ge", 0.1286, 0.3737, 0.4093], ["Sn", 0.3641, 0.1224, 0.4041], ["Ge", 0.1151, 0.8675, 0.4079], ["Sn", 0.3807, 0.633, 0.4183], ["Ge", 0.6129, 0.3582, 0.4165], ["Sn", 0.8716, 0.1363, 0.4177], ["Ge", 0.6364, 0.8748, 0.4068], ["Sn", 0.8719, 0.6159, 0.4053], ["Ge", 0.0019, 0.2545, 0.3647], ["Ge", 0.2357, 0.9865, 0.3615], ["Ge", 0.9995, 0.7498, 0.3604], ["Ge", 0.2521, 0.502, 0.3659], ["Ge", 0.5006, 0.2548, 0.3618], ["Ge", 0.7572, 0.0029, 0.3634], ["Ge", 0.505, 0.7534, 0.3644], ["Ge", 0.7338, 0.4816, 0.3649], ["Ge", 0.125, 0.125, 0.3187], ["Ge", 0.375, 0.375, 0.3187], ["Ge", 0.125, 0.625, 0.3187], ["Ge", 0.375, 0.875, 0.3187], ["Ge", 0.625, 0.125, 0.3187], ["Ge", 0.875, 0.375, 0.3187], ["Ge", 0.625, 0.625, 0.3187], ["Ge", 0.875, 0.875, 0.3187], ["Ge", 0.0041, 0.9959, 0.2749], ["Ge", 0.2459, 0.2541, 0.2749], ["Ge", 0.0041, 0.4959, 0.2749], ["Ge", 0.2459, 0.7541, 0.2749], ["Ge", 0.5041, 0.9959, 0.2749], ["Ge", 0.7459, 0.2541, 0.2749], ["Ge", 0.5041, 0.4959, 0.2749], ["Ge", 0.7459, 0.7541, 0.2749], ["Ge", 0.125, 0.375, 0.228], ["Sn", 0.375, 0.125, 0.228], ["Ge", 0.125, 0.875, 0.228], ["Sn", 0.375, 0.625, 0.228], ["Ge", 0.625, 0.375, 0.228], ["Sn", 0.875, 0.125, 0.228], ["Ge", 0.625, 0.875, 0.228], ["Sn", 0.875, 0.625, 0.228], ["Ge", 0.0041, 0.2541, 0.1812], ["Ge", 0.2459, 0.9959, 0.1812], ["Ge", 0.0041, 0.7541, 0.1812], ["Ge", 0.2459, 0.4959, 0.1812], ["Ge", 0.5041, 0.2541, 0.1812], ["Ge", 0.7459, 0.9959, 0.1812], ["Ge", 0.5041, 0.7541, 0.1812], ["Ge", 0.7459, 0.4959, 0.1812], ["Ge", 0.125, 0.125, 0.1374], ["Ge", 0.375, 0.375, 0.1374], ["Ge", 0.125, 0.625, 0.1374], ["Ge", 0.375, 0.875, 0.1374], ["Ge", 0.625, 0.125, 0.1374], ["Ge", 0.875, 0.375, 0.1374], ["Ge", 0.625, 0.625, 0.1374], ["Ge", 0.875, 0.875, 0.1374], ["Ge", 0.0075, 0.9927, 0.0897], ["Ge", 0.2425, 0.2583, 0.0911], ["Ge", 0.0067, 0.5025, 0.0918], ["Ge", 0.2482, 0.755, 0.0911], ["Ge", 0.5006, 0.9995, 0.093], ["Ge", 0.751, 0.2466, 0.0985], ["Ge", 0.5058, 0.4945, 0.0943], ["Ge", 0.7487, 0.75, 0.0932], ["Ge", 0.1322, 0.3916, 0.0425], ["Sn", 0.3775, 0.1341, 0.0437], ["Ge", 0.1349, 0.8733, 0.0388], ["Sn", 0.3857, 0.6269, 0.0452], ["Ge", 0.6351, 0.3681, 0.0554], ["Sn", 0.8624, 0.1201, 0.0472], ["Ge", 0.6183, 0.8659, 0.05], ["Sn", 0.8874, 0.6386, 0.042], ["Ge", 0.9776, 0.2794, 0.0098], ["Ge", 0.2898, 0.9753, 0.9954], ["Ge", 0.0336, 0.7356, 0.9886], ["Ge", 0.2465, 0.5353, 0.9915], ["Ge", 0.5262, 0.2629, 0.0032], ["Ge", 0.7503, 0.9626, 0.0037], ["Ge", 0.4961, 0.7665, 0.994], ["Ge", 0.7661, 0.4745, 0.0105], ["O", 0.6654, 0.499, 0.7464], ["Hf", 0.1554, 0.892, 0.5511], ["Hf", 0.0503, 0.6469, 0.8879], ["Hf", 0.3704, 0.7283, 0.6164], ["O", 0.8772, 0.1898, 0.6566], ["O", 0.7661, 0.757, 0.597], ["O", 0.2691, 0.7208, 0.7831], ["Hf", 0.9234, 0.3487, 0.6719], ["Hf", 0.0716, 0.5593, 0.6257], ["O", 0.7189, 0.8096, 0.7839], ["O", 0.9824, 0.6838, 0.8344], ["O", 0.9337, 0.0374, 0.724], ["O", 0.2478, 0.2116, 0.5109], ["O", 0.4171, 0.6996, 0.6793], ["Hf", 0.5342, 0.5072, 0.9349], ["Hf", 0.2825, 0.2118, 0.7983], ["Hf", 0.7054, 0.1518, 0.5729], ["O", 0.1322, 0.6218, 0.9711], ["O", 0.8638, 0.3729, 0.9841], ["Hf", 0.1156, 0.1619, 0.5497], ["O", 0.2619, 0.317, 0.9323], ["O", 0.1006, 0.6199, 0.4738], ["Hf", 0.0688, 0.023, 0.8407], ["O", 0.531, 0.7394, 0.7462], ["O", 0.3738, 0.8506, 0.8363], ["O", 0.2527, 0.3351, 0.6713], ["O", 0.9864, 0.4052, 0.613], ["O", 0.2174, 0.6882, 0.8659], ["Hf", 0.968, 0.1924, 0.7561], ["Hf", 0.8429, 0.8985, 0.7575], ["O", 0.9925, 0.9747, 0.8968], ["Si", 0.9525, 0.6472, 0.7862], ["O", 0.896, 0.877, 0.4718], ["Hf", 0.5192, 0.392, 0.765], ["O", 0.9529, 0.3131, 0.9148], ["Si", 0.9295, 0.9583, 0.5878], ["Hf", 0.8604, 0.8888, 0.925], ["O", 0.9407, 0.7596, 0.7555], ["O", 0.4795, 0.4601, 0.7055], ["O", 0.5947, 0.1665, 0.9692], ["O", 0.666, 0.0858, 0.6383], ["O", 0.7214, 0.0471, 0.7367], ["O", 0.0555, 0.276, 0.7127], ["O", 0.2788, 0.0751, 0.8492], ["Hf", 0.3615, 0.4651, 0.6585], ["O", 0.8906, 0.9303, 0.6366], ["O", 0.5326, 0.4792, 0.5161], ["Hf", 0.0323, 0.3222, 0.8553], ["O", 0.4732, 0.9845, 0.4952], ["O", 0.9766, 0.6852, 0.6477], ["O", 0.7518, 0.8687, 0.6955], ["O", 0.1482, 0.8785, 0.8281], ["O", 0.0057, 0.3414, 0.7936], ["Hf", 0.4372, 0.0066, 0.8397], ["O", 0.1064, 0.4796, 0.8785], ["Hf", 0.6325, 0.0706, 0.9192], ["O", 0.4894, 0.3875, 0.9738], ["O", 0.5564, 0.247, 0.7328], ["Si", 0.2512, 0.7816, 0.8292], ["O", 0.4605, 0.166, 0.8875], ["O", 0.9083, 0.9846, 0.8079], ["Hf", 0.1299, 0.4319, 0.7348], ["O", 0.9688, 0.8384, 0.5631], ["O", 0.4851, 0.8673, 0.632], ["O", 0.8214, 0.5865, 0.79], ["Hf", 0.5578, 0.0893, 0.7506], ["O", 0.3912, 0.8685, 0.9785], ["O", 0.5374, 0.5039, 0.6286], ["O", 0.2123, 0.8022, 0.504], ["O", 0.519, 0.9798, 0.7008], ["O", 0.4661, 0.5538, 0.7851], ["O", 0.0426, 0.1761, 0.9765], ["Hf", 0.6455, 0.6575, 0.7894], ["O", 0.2563, 0.5814, 0.6256], ["O", 0.1097, 0.1379, 0.7928], ["O", 0.6773, 0.6766, 0.6731], ["O", 0.6513, 0.4207, 0.898], ["O", 0.3601, 0.1333, 0.6467], ["O", 0.4462, 0.4391, 0.8828], ["Hf", 0.4981, 0.0393, 0.6384], ["O", 0.2647, 0.0437, 0.9472], ["O", 0.4565, 0.2266, 0.4898], ["O", 0.2366, 0.8103, 0.5963], ["O", 0.7403, 0.9549, 0.8779], ["Hf", 0.8069, 0.0514, 0.6785], ["O", 0.1128, 0.1616, 0.8859], ["O", 0.5236, 0.1041, 0.5773], ["O", 0.331, 0.5374, 0.9442], ["Si", 0.2933, 0.2514, 0.6323], ["O", 0.9208, 0.5653, 0.9174], ["O", 0.9195, 0.468, 0.4976], ["O", 0.5249, 0.9483, 0.8919], ["Hf", 0.857, 0.6882, 0.552], ["O", 0.9257, 0.1625, 0.8565], ["Hf", 0.7755, 0.0912, 0.8329], ["Hf", 0.8297, 0.7629, 0.6523], ["Hf", 0.8987, 0.4055, 0.5585], ["Hf", 0.813, 0.3986, 0.789], ["O", 0.2678, 0.0222, 0.5525], ["Hf", 0.2814, 0.1654, 0.9055], ["Hf", 0.3725, 0.6427, 0.7446], ["O", 0.1916, 0.2243, 0.5997], ["O", 0.2592, 0.3371, 0.7601], ["Hf", 0.9654, 0.1411, 0.9227], ["O", 0.0097, 0.7751, 0.9351], ["O", 0.0533, 0.0241, 0.5861], ["O", 0.8107, 0.2124, 0.7901], ["O", 0.8269, 0.0331, 0.568], ["O", 0.0432, 0.5548, 0.7677], ["O", 0.6009, 0.0552, 0.8121], ["O", 0.7788, 0.4403, 0.6607], ["Hf", 0.5561, 0.3087, 0.861], ["O", 0.6865, 0.1705, 0.5121], ["O", 0.9879, 0.5817, 0.5684], ["Hf", 0.5832, 0.5433, 0.5697], ["O", 0.8141, 0.0754, 0.9407], ["O", 0.603, 0.6879, 0.848], ["O", 0.5384, 0.6988, 0.9437], ["O", 0.2327, 0.3112, 0.8496], ["O", 0.6675, 0.9233, 0.9566], ["O", 0.3954, 0.0787, 0.7797], ["O", 0.3872, 0.3423, 0.6131], ["O", 0.4792, 0.6755, 0.5736], ["Hf", 0.2736, 0.4418, 0.8926], ["Hf", 0.5623, 0.8083, 0.6908], ["O", 0.3378, 0.419, 0.4658], ["O", 0.0727, 0.0194, 0.5041], ["O", 0.8686, 0.4087, 0.8514], ["O", 0.6874, 0.1908, 0.8762], ["O", 0.7655, 0.3061, 0.5775], ["O", 0.265, 0.5361, 0.7146], ["O", 0.0477, 0.4833, 0.6814], ["O", 0.444, 0.2924, 0.8115], ["O", 0.6982, 0.5155, 0.9635], ["Hf", 0.8276, 0.4333, 0.9143], ["Hf", 0.6228, 0.7969, 0.8943], ["O", 0.7758, 0.7498, 0.9093], ["Hf", 0.4075, 0.1037, 0.5311], ["O", 0.7571, 0.7179, 0.5023], ["O", 0.9935, 0.2707, 0.5397], ["O", 0.8592, 0.344, 0.7319], ["Hf", 0.6428, 0.5093, 0.6817], ["O", 0.8743, 0.8811, 0.9891], ["O", 0.6466, 0.3764, 0.8113], ["O", 0.7557, 0.5442, 0.5631]]}, "definitions": "The barrier for holes is the channel's valence edge less the insulator's, and that for electrons is the insulator's conduction edge less the channel's. By our own rule, the glass's valence edge passes over one filled level for every 20 anions, which in oxides usually puts it 0.2 to 0.7 eV under the highest, and with nitrogen can put it further. Its conduction edge passes over up to as many empty levels that are spread over fewer than ten atoms.", "notes_on_the_results": {"caveats": ["The channel has next to no gap in this calculation, and any that the real one has would lower the barrier for electrons."]}, "run_times": ["r²SCAN and HSE06 on the channel's crystal in our DFT code (8 atoms): 55 s on 16 vCPUs (Intel Xeon).", "melt, quench and vibrations of the glass with PET-MAD, 6 runs (99 atoms): 1,576 to 2,757 s each on 4 vCPUs (AMD EPYC).", "r²SCAN relaxation of the glass in our DFT code, 6 runs (99 atoms): 158 to 299 s each on 16 vCPUs (AMD EPYC, Intel Xeon).", "levels of the glass in our DFT code, once with HSE06 and twice with dielectric-dependent PBE0, 6 runs (99 atoms): 419 to 753 s each on 16 vCPUs (AMD EPYC, Intel Xeon).", "melt and quench of the insulator on the channel with PET-MAD, 10 runs (233 atoms): 817 to 1,363 s each on 16 vCPUs (AMD EPYC, Intel Xeon).", "r²SCAN relaxation of the stack in our DFT code, 10 runs (233 atoms): 381 to 1,244 s each on 16 vCPUs (AMD EPYC, Intel Xeon)."]}